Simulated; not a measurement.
{"film": "Ti5Si3", "face": "Ti₅Si₃(0001)", "precursor": "TiCpCl3", "co_reactants": ["SiH2Cl2"], "abbreviations": {"CpH": "cyclopentadiene, C5H6", "Cp": "cyclopentadienyl, C5H5"}, "about": "A calculated cycle of thermal atomic layer deposition (ALD), in growth on one face of the film itself, so it says nothing of nucleation on another material. Its values are calculated, and use a measurement only where they say so. The precursor and the process may never have been tried, and volatility wasn't calculated. * marks an adsorbed species, (g) a gas and (s) a solid. Formulas show which atoms are joined, and no multiple bonds.", "caveat": "In rev-vdW-DF2's tests of this slab with Cl, CO and an adatom, a finer k-mesh than the energies' moved an energy of adsorption by up to 0.005 eV (0.2%), and more held layers by 0.08 eV (3.8%), where the percentages are of those energies' mean size. The moments lie in the slab's held underside, and the calculated crystal has none. They vary by a few μB a cell with the method and the k-mesh, at little cost in energy. r²SCAN+rVV10 would make the clean slab a stronger magnet, and 10 meV an atom lower than without spin, but that state isn't used.", "series": ["Thermal ALD on Ti₅Si₃(0001) with SiH2Cl2, in which the metal's precursor changes", "Thermal ALD on Ti₅Si₃(0001) from TiCpCl3, in which the co-reactant changes", "Thermal ALD from TiCpCl3 and SiH2Cl2, in which the film or its face changes"], "conditions": "TiCpCl3 at 10 Pa for 2 s, then SiH2Cl2 at 100 Pa for 10 s, each followed by 5 s in vacuum.", "method": {"slab": "The slab was cut from the crystal at rev-vdW-DF2's lattice (a = 7.444, c = 5.105 Å), and is 7.7 Å thick, with its lowest 53% of atoms held and Si and Ti outermost. In rev-vdW-DF2 it had the lowest surface energy of 13 endings of 3 low-index faces that aren't polar, each in its smallest cell, at chemical potentials midway between those of the film's equilibria with its two neighbouring solids. It's a magnet in rev-vdW-DF2, with up to 0.3 μB on an atom, and the learned potentials that proposed its structures take no spin.", "dft": "Plane-wave PAW DFT in our DFT code. Each adsorbed fragment and each step was calculated alone on a slab about 11 to 14 Å wide. Learned potentials proposed poses and paths, and rev-vdW-DF2 gave the structures and the adsorbates' harmonic vibrations. r²SCAN+rVV10, optB88-vdW and RPBE are single points on those. optB88-vdW is close kin to rev-vdW-DF2, so their agreement shows little. RPBE has no dispersion, and can leave a molecule unbound on those structures, which acts as a false barrier to its landing, so its kinetics means little for bulky precursors. r²SCAN+rVV10 would make this slab a magnet, so for states with a moment it ran without spin, and rev-vdW-DF2's change with spin was added. ", "network": "The steps were listed by rule: the loss of each ligand, the scissions of small fragments, chosen transfers of H and of ligands, and the ways to volatile products. A step outside that list may be faster. A metal complex or silane that any of our cycles doses is taken only in the pose in which it lands, even where a step makes it on the face. Some have a form that is lower by 0.2 to about 2 eV, so such a step can be far too slow. A larger ligand breaks down only by the one or two routes that a rough search with the learned potential PET-MAD found easiest, and takes H in one order. That choice matters: for one Ru precursor, adding other cycles' carbon fragments cut the growth 7 to 600 times, and the precursor's own deposition thousands of times.", "rates": "Harmonic transition-state theory, on the adsorbates' own modes less a saddle's lowest, with those under 50 cm⁻¹ raised to that, and ideal gases with their full entropy. There's no tunnelling, and equivalent paths count once. Diffusion and a molecule's landing in its adsorbed state are assumed to have no barrier. An atom joins or leaves a solid, with no barrier, as a bare adatom. On a flat face a lone one usually lies well above the solid, so the last ligand may leave more easily at a real step or island. A metal atom can also do so with one of the face's O, as at a kink, and in a further run with one halogen. Either can give etching, which may or may not be real. Where DFT's layers of a compound film's own elements, or of Al or Zn, gather into islands, atoms also pass straight between those and the solids, which can speed etching as well as growth, though a step's values are a lone adatom's. Other atoms first have to leave theirs.", "simulation": "Our own mean-field rate equations, with 15 sites a nm² and nothing fitted to measurements, ran from the clean face for up to 100 cycles. Residues can go on building up for thousands, so even a growth that isn't marked as still changing may later fall, or stop. By-products never return, one with a metal, Si or B but no C or H leaves no faster than its vapour pressure in that functional allows (where it isn't also a reactant, and the calculated solids and 100 Pa of O2 can make it up; RPBE's is often many powers of ten above the others', and can give false etching), and the face keeps its structure. In a cycle, residues stay on top and block the face, and a solid that their chemical potentials favour is only noted. The precursor was also run by itself, on the steps that all its cycles on this face share, and once more with its metal's carbides, nitrides, oxides and phosphides free to grow and one atomic layer of the film within reach. Any carbon of its own can also become graphite, with no barrier, in a third such run, and in no other. In those three its own O, and its N except on a nitride, are crowded as its other fragments are. No other solid has a surface of its own, so the model can miss the growth of an oxide that ends a real window. The cycles ended sooner only where they repeated exactly, or were very slow to integrate. Any others are marked as still changing if their deposit varied by over 5% plus 0.005 atoms a nm² in the last 30, unless they swing. A swing's mean can depend on the time steps. The metal and each calculated compound of the film's two elements can grow, with no barrier to nucleation or to mixing, though a bare metal atom reaches a compound only through its pure solid, and one atomic layer of the earlier film can react in each cycle, or in the whole of a reactant's run by itself. Many windows rest on that depth. Si or B that nothing takes up stays adsorbed, so its dose limits itself by assumption. Bare foreign adatoms that are under 1e-20 a site name no solid, unless the face also holds islands of them, or bare carbon chains.", "crowding": "A fragment's binding weakens as in DFT's layers of it, or of one with the same two or more atoms other than H, and steeply beyond the densest, which a small cell can make too sharp for a large ligand. Any other, and NH3, is raised by the layer's spreading pressure times its van der Waals footprint, and if it's volatile by at most its binding. Any attraction in DFT's layers is left out, unless single atoms gather into islands. A gas with a calculated vapour pressure counts as volatile above 1e-4 Pa, a sharp switch that can itself start or stop the growth. Only this cycle's own layers lend their curves, so another cycle on this face may crowd the same fragment differently. A molecule that may lie on top of the layer takes almost no room, so one that evaporates slowly can pile up past a layer. A metal complex's saddle is raised as its reactants are, and any other by the mean of its two sides. There are no hydrogen bonds between unlike species, so NH3 and H2O are hindered too much. In 5678 of our rev-vdW-DF2 calculations of a fragment or a saddle in a layer of another, made after this rule was chosen, the mean rise was 0.52 eV, and 0.80 eV by this rule, whose mean error was 0.50 eV (77% of the rises' mean size). 40% of those layers were of O, CO, Cl or F, and 75% on pure metals. A full layer can jam, since a step's products need their whole size in it, which can give a false lack of growth. Growth can be very sensitive to those sizes: making one residue 7% smaller cut one cycle's a hundredfold, and giving fragments that differ only in H their own sizes, in place of one, moved some onsets by over 200 K, in several functionals alike. The model also assumes that H crowds only H, that bare metal atoms crowd only each other, that a co-reactant's own O, N, halogen, Si, B, Al or Zn species crowd only each other (but for O beside a halide or oxide precursor), and that all the rest crowd each other. In DFT's layers those groups do crowd each other. The assumption stands in for a real layer's defects and for reactions on top of it, so the groups' amounts can add up to more than a real face holds. One further run has a single group. Where a layer was calculated in two cells, and its lone fragment binds more strongly in the wider one than in the narrower, that gain is left out, as is any smaller repulsion."}, "checks_against_measurements": ["This model missed our pass mark against published processes (70% of each outcome right, and temperatures within 50 K, better than guessing their median and 75% in order). So did an earlier version, whose cases guided its changes. It ran at its own doses, on flat faces, and is fitted to no case, but wasn't built blind to any. Growth counted, self-limited or not, at any temperature that the paper tried, unless one foreign solid stayed favoured. The figures are rev-vdW-DF2's. Its new cases are too few for a pass. Of 6 processes that grew the metal, it grew it in 3, but all of those are just old cases with one more dose. In 6 that grew an oxide or a nitride, it grew no metal, but nothing else either. For 7 precursors, its temperatures of decomposition were a mean 219 K from the published ones (42% of the absolute temperature; +162 K with its sign), or 120 K (23%; +40 K) if their carbon can become graphite, against 85 K for guessing their median. Many of the published ones are only upper bounds, and one is disputed. On the old cases, which are no test of the changes, it grew the metal in 19 of the 24 that did (RPBE in 4, and rev-vdW-DF2 in 2 if every adsorbate crowds every other), and wrongly in 3 of the 11 that didn't. It was off by 78 K (16%; +58 K) in 18 lowest reported temperatures of growth, against 47 K for guessing, and by 267 K (50%; +255 K) in 8 of decomposition, or 126 K (24%; +37 K) with graphite, against 86 K. Temperatures outside 50 to 650 °C count as those ends, and without graphite 9 of the 15 precursors didn't decompose below 650 °C. Most of the processes that grew the metal burn the ligands of Ru, Rh or Ir, and none confirms the model's growth from a chloride, or of a silicide or an aluminide.", "The model also missed our pass mark on published processes for Co, Cu, Ni, Pt, W and four nitrides, with no silicide or aluminide among them. They were listed beforehand, but the model was then changed after runs on closely related cycles, and a few weren't calculated. In rev-vdW-DF2 it grew the metal in 13 of 15 that did (7 if every adsorbate crowds every other, and 4 in RPBE), though two of those were only a Cu precursor's own decomposition. The count stayed at 13 until more of nitrogen's steps were added, which made it 14, but that came after these results had been seen, so the gain is no test. It grew the metal in just 2 of 12 more that had been set aside as poorer tests. It grew a conducting nitride in 2 of 10 that did, and only from 450 °C. Of 28 that gave an oxide, another nitride or nothing, it wrongly grew the conductor in 11 (4 with that crowding), and nothing in 14. With O₂ or O₃ as the only co-reactant, all 12 processes of Co, Cu, Ni and W really gave oxides, but it gave the metal in 7. It was off by a mean 122 K (23% of the absolute temperature; +89 K with its sign) in 11 lowest reported temperatures of growth, most of all on the nitrides, against 79 K for guessing their median. In 11 temperatures of decomposition, many only bounds and none on Cu or Ni, it was off by 264 K (51%; +264 K), or 135 K (26%; +84 K) with graphite, against 66 K. Those figures count as 650 °C the 2 that didn't grow below that, and the 7 that didn't decompose (1 with graphite).", "Against the tabulated enthalpies of 26 whole reactions of 12 precursors (halides, carbonyls and RuO₄), for each molecule of precursor, the mean absolute error was 1.57 eV (47% of the mean size) in rev-vdW-DF2, 1.59 (47%) in r²SCAN+rVV10, 1.94 (57%) in optB88-vdW and 1.76 (52%) in RPBE. Every one was too far uphill in every method, so the methods' spread doesn't show this error. VASP repeated three of them in all but RPBE, and was a further 0.05 to 0.36 eV uphill (2% to 13% of the error). In rev-vdW-DF2, 93 differences between them of over 0.3 eV (5.1 on average) were 15% off, and 95% had the right sign. So rev-vdW-DF2 missed our pass mark (0.5 eV and 15%). For 3 that burn two precursors' ligands, the mean absolute error was 5.53 eV (8.9% of the mean size) in rev-vdW-DF2, 4.46 (7.1%) in r²SCAN+rVV10, 5.67 (9.1%) in optB88-vdW and 4.88 (7.8%) in RPBE. So rev-vdW-DF2 missed our pass mark (the same).", "Against 15 barriers of small molecules on Ru, Rh, Ir and NiAl, derived from measurements (three are those of functionals that match molecular beams, one of them RPBE), the mean absolute error was 0.41 eV (46% of the mean size) in rev-vdW-DF2, 0.50 (55%) in r²SCAN+rVV10, 0.35 (39%) in optB88-vdW and 0.16 (18%) in RPBE. On average rev-vdW-DF2 put the 7 from the gas 0.56 eV (77%) too low, the 5 splittings on the surface 0.29 eV (31%) too low and the 3 recombinations 0.28 eV (22%) too high. In rev-vdW-DF2, 29 differences between them of over 0.2 eV (0.87 on average) were 58% off, and 86% had the right sign. So rev-vdW-DF2 missed our pass mark (0.2 eV and 25%, with differences under 50% off and 85% right in sign). RPBE met it. Trends between faces are barely tested. No measured case had a halogen, a precursor or a large ligand, or was on Mo or a silicide.", "Against 9 binding energies of H, O and small molecules on Ru, Rh and Ir, derived from measurements, the mean absolute error was 0.33 eV (29% of the mean size) in rev-vdW-DF2, 0.49 (43%) in r²SCAN+rVV10, 0.33 (29%) in optB88-vdW and 0.29 (25%) in RPBE. In rev-vdW-DF2, all of them were too strong. RPBE's error is mostly that of NH₃ and two alkanes, which it binds too weakly or not at all. In rev-vdW-DF2, 7 differences between them of over 0.2 eV (0.61 on average) were 25% off, and 100% had the right sign. So rev-vdW-DF2 missed our pass mark (0.2 eV and 25%, with differences under 50% off and 85% right in sign). Trends between faces are barely tested. No measured case had a halogen, a precursor or a large ligand, or was on Mo or a compound."], "this_network": {"fragments": 71, "steps": {"with a saddle": 85, "with no saddle on their lowest proposed path": 8, "with an estimated top": 9, "dropped, since a fragment of theirs falls apart by itself": 1}, "layers": 14}, "how_steps_are_given": "Each functional's list is the reaction energy and the barrier (electronic, in eV), and log10 of the rate constant per second at 200, 300 and 400 °C. All are for the bare face, and count from reactants that lie apart, so crowding changes them. A rate is the constant times each reactant's coverage, and a landing's is for one site at its dose's pressure. The bonds and the prefactor are rev-vdW-DF2's, and the prefactor goes with the electronic barrier at 300 °C. The lists of fastest steps rank only scissions, chosen transfers and desorption, and not additions or most other reverse steps, which may be faster.", "cycle": {"simulation": "rev-vdW-DF2's at 400 °C", "outcome": "etching, with solid C favoured; a dose converts or removes nearly all of the main solid within reach, so the amounts may depend on that assumed depth", "route": "A closed route for one unit of film, which doesn't run at any useful rate. It's pieced together from the commonest steps in any of that simulation's cycles, with a preference for taking up a co-reactant and for ordinary by-products.", "net": {"reaction": "5 TiCpCl3(g) + 24 SiH2Cl2(g) → Ti5Si3(s) + 5 CpH(g) + 21 SiHCl3(g) + 11 H2(g)", "electronic energy, and free energy at 200, 300 and 400 °C with each gas at 1 bar, in eV": {"rev-vdW-DF2": [4.84, 1.13, 0.44, -0.26], "r²SCAN+rVV10": [5.43, 1.72, 1.03, 0.33], "optB88-vdW": [6.16, 2.45, 1.76, 1.06], "RPBE": [5.21, 1.5, 0.81, 0.11]}, "agreement": "The functionals agree on the sign at 300 °C, where they differ by up to 1.32 eV, or 131% of its mean size.", "by_other_methods": {"about": "Enthalpy at 298 K, partly from measurement. The gases and the solid's free atoms are in each method, in Gaussians, with rev-vdW-DF2's vibrations. The atoms condense by their elements' measured enthalpies of sublimation (CRC Handbook, 2000), and a compound forms from its elements in rev-vdW-DF2. It has no spin–orbit coupling, whose lowering of a heavy atom would put deposition further downhill. No rate or simulation uses it. Against the tabulated enthalpies of 12 reductions of gaseous halides and oxides by H₂, the mean absolute error was 0.46 eV (20% of the mean size) in ωB97M-V, 0.55 (23%) in ωB97M(2) and 0.35 (15%) in CCSD(T). So ωB97M-V missed our pass mark (0.5 eV and 15%). On the 26 reactions by which the slabs' methods were checked, the mean absolute error was 0.72 eV (21% of the mean size) in ωB97M-V, 0.85 (25%) in ωB97M(2) and 0.32 (9.4%) in CCSD(T). On the 3 that burn ligands, the mean absolute error was 1.68 eV (2.7% of the mean size) in ωB97M-V, 1.68 (2.7%) in ωB97M(2) and 0.32 (2.1%) in CCSD(T) (on the 1 that gave a value). No scored case had Rh or Ir.", "enthalpy_at_25_°C_eV": {"CCSD(T)": 3.31, "ωB97M-V": 0.1, "ωB97M(2)": 3.09}}}, "doses": [{"dose": "TiCpCl3", "sum": "5 TiCpCl3(g) + 21/2 Si* → Ti5Si3(s) + 5 cyclo[CCCCHCH]* + 15/2 SiCl2* + 15 H*", "steps": [{"step": "TiCpCl3(g) → TiCpCl3*", "times": "5", "rev-vdW-DF2": [-2.57, 0.0, 3.7, 3.7, 3.7], "r²SCAN+rVV10": [-2.69, 0.0, 3.7, 3.7, 3.7], "optB88-vdW": [-2.6, 0.0, 3.7, 3.7, 3.7], "RPBE": [-1.03, 0.0, 3.7, 3.7, 3.7]}, {"step": "TiCpCl3* → TiCpCl2* + Cl*, with no saddle by assumption", "times": "5", "note": "Many starts of TiCpCl3* fell apart as they relaxed on the learned potential PET-MAD, so the simulation lets it split and rejoin with no saddle, beside any path that has one. DFT didn't test that.", "reaction_energy_eV": {"rev-vdW-DF2": -2.63, "r²SCAN+rVV10": -2.61, "optB88-vdW": -2.4, "RPBE": -1.79}}, {"step": "TiCpCl2* → TiCpCl* + Cl*", "times": "5", "rev-vdW-DF2": [-0.6, 0.41, 8.7, 9.4, 9.9], "r²SCAN+rVV10": [-0.71, 0.35, 9.4, 10.0, 10.4], "optB88-vdW": [-0.6, 0.37, 9.1, 9.7, 10.2], "RPBE": [-0.51, 0.35, 9.4, 10.0, 10.4], "bonds_at_the_saddle": "Ti–Cl 3.27 Å", "log10_prefactor": 13.0}, {"step": "TiCpCl* → Ti(Cp)* + Cl*", "times": "5", "rev-vdW-DF2": [-0.61, 0.44, 7.8, 8.8, 9.4], "r²SCAN+rVV10": [-0.62, 0.5, 7.1, 8.2, 9.0], "optB88-vdW": [-0.65, 0.42, 8.0, 8.9, 9.6], "RPBE": [-1.1, 0.11, 11.3, 11.7, 11.9], "bonds_at_the_saddle": "Ti–Cl 2.80 Å", "log10_prefactor": 12.6}, {"step": "Ti(Cp)* → Ti(cyclo[CCHCHCHCH])* + H*", "times": "5", "rev-vdW-DF2": [-0.74, 5.8, 6.9, 7.7], "r²SCAN+rVV10": [-0.78, 0.84, 5.1, 6.4, 7.3], "optB88-vdW": [-0.58, 0.88, 4.6, 6.0, 6.9], "RPBE": [-0.17, 1.09, 2.4, 4.2, 5.4], "bonds_at_the_saddle": "C–H 1.52 Å", "log10_prefactor": 13.7}, {"step": "Ti(cyclo[CCHCHCHCH])* → Ti* + cyclo[CCHCHCHCH]*", "times": "5", "rev-vdW-DF2": [0.32, 0.75, 4.6, 5.9, 6.9], "r²SCAN+rVV10": [0.43, 0.9, 3.0, 4.6, 5.8], "optB88-vdW": [0.36, 0.74, 4.7, 6.1, 7.1], "RPBE": [0.55, 0.95, 2.5, 4.3, 5.5], "bonds_at_the_saddle": "Ti–C 3.96 Å", "log10_prefactor": 12.6}, {"step": "cyclo[CCHCHCHCH]* → cyclo[CCCHCHCH]* + H*", "times": "5", "rev-vdW-DF2": [-1.62, 0.3, 10.9, 11.2, 11.5], "r²SCAN+rVV10": [-1.73, 0.31, 10.7, 11.1, 11.4], "optB88-vdW": [-1.61, 0.34, 10.4, 10.8, 11.1], "RPBE": [-1.49, 0.37, 10.1, 10.6, 10.9], "bonds_at_the_saddle": "C–H 1.44 Å", "log10_prefactor": 13.8}, {"step": "cyclo[CCCHCHCH]* → cyclo[CCCCHCH]* + H*", "times": "5", "rev-vdW-DF2": [-0.99, 1.29, 0.8, 2.9, 4.4], "r²SCAN+rVV10": [-1.05, 1.36, 0.0, 2.2, 3.8], "optB88-vdW": [-0.93, 1.37, -0.1, 2.2, 3.8], "RPBE": [-0.78, 1.44, -0.9, 1.5, 3.3], "bonds_at_the_saddle": "C–H 1.68 Å", "log10_prefactor": 14.2}, {"step": "Ti* → Ti(s)", "times": "5", "reaction_energy_eV": {"rev-vdW-DF2": 0.0, "r²SCAN+rVV10": -0.03, "optB88-vdW": -0.03, "RPBE": 0.03}}, {"step": "5/4 Ti(s) + Si* → 1/4 Ti5Si4(s)", "times": "4", "reaction_energy_eV": {"rev-vdW-DF2": -1.54, "r²SCAN+rVV10": -1.71, "optB88-vdW": -1.47, "RPBE": -1.63}}, {"step": "Ti5Si4(s) → Ti5Si3(s) + Si*", "reaction_energy_eV": {"rev-vdW-DF2": 0.73, "r²SCAN+rVV10": 0.78, "optB88-vdW": 0.71, "RPBE": 0.79}}, {"step": "Cl* + Si* → SiCl*", "times": "15/2", "rev-vdW-DF2": [1.47, 1.53, -2.9, -0.1, 1.9], "r²SCAN+rVV10": [1.6, 1.68, -4.5, -1.4, 0.8], "optB88-vdW": [1.46, 1.49, -2.5, 0.3, 2.2], "RPBE": [1.27, 1.33, -0.8, 1.6, 3.4], "bonds_at_the_saddle": "Si–Cl 2.59 Å", "log10_prefactor": 13.3}, {"step": "SiCl* + Cl* → SiCl2*", "times": "15/2", "rev-vdW-DF2": [0.86, 1.5, -3.2, -0.4, 1.5], "r²SCAN+rVV10": [0.87, 1.5, -3.3, -0.5, 1.5], "optB88-vdW": [0.82, 1.42, -2.3, 0.3, 2.1], "RPBE": [0.66, 1.11, 0.9, 3.0, 4.5], "bonds_at_the_saddle": "Si–Cl 3.13 Å", "log10_prefactor": 12.7}]}, {"dose": "SiH2Cl2", "sum": "5 cyclo[CCCCHCH]* + 24 SiH2Cl2(g) + 15/2 SiCl2* + 15 H* → 5 CpH(g) + 21 SiHCl3(g) + 11 H2(g) + 21/2 Si*", "steps": [{"step": "SiH2Cl2(g) → SiH2Cl2*", "times": "24", "rev-vdW-DF2": [-2.7, 0.0, 4.9, 4.9, 4.8], "r²SCAN+rVV10": [-2.83, 0.0, 4.9, 4.9, 4.8], "optB88-vdW": [-2.6, 0.0, 4.9, 4.9, 4.8], "RPBE": [-1.68, 0.0, 4.9, 4.9, 4.8]}, {"step": "SiH2Cl2* → SiHCl2* + H*", "times": "21", "rev-vdW-DF2": [-1.22, 0.4, 9.1, 9.7, 10.2], "r²SCAN+rVV10": [-1.27, 0.44, 8.5, 9.3, 9.8], "optB88-vdW": [-1.19, 0.41, 8.9, 9.6, 10.1], "RPBE": [-1.01, 0.44, 8.5, 9.3, 9.8], "bonds_at_the_saddle": "Si–H 2.19 Å", "log10_prefactor": 13.2}, {"step": "SiH2Cl2* → SiH2Cl* + Cl*, with no saddle by assumption", "times": "3", "note": "Many starts of SiH2Cl2* fell apart as they relaxed on the learned potential PET-MAD, so the simulation lets it split and rejoin with no saddle, beside any path that has one. DFT didn't test that.", "reaction_energy_eV": {"rev-vdW-DF2": -1.69, "r²SCAN+rVV10": -1.73, "optB88-vdW": -1.67, "RPBE": -1.35}}, {"step": "SiCl2* → SiCl* + Cl*", "times": "15/2", "rev-vdW-DF2": [-0.86, 0.64, 6.3, 7.5, 8.3], "r²SCAN+rVV10": [-0.87, 0.63, 6.3, 7.5, 8.3], "optB88-vdW": [-0.82, 0.59, 6.7, 7.8, 8.6], "RPBE": [-0.66, 0.44, 8.3, 9.1, 9.7], "bonds_at_the_saddle": "Si–Cl 3.13 Å", "log10_prefactor": 13.1}, {"step": "SiH2Cl* → SiHCl* + H*", "times": "3", "rev-vdW-DF2": [-0.84, 0.37, 9.3, 9.9, 10.4], "r²SCAN+rVV10": [-0.84, 0.53, 7.6, 8.6, 9.2], "optB88-vdW": [-0.83, 0.37, 9.3, 10.0, 10.4], "RPBE": [-0.76, 0.51, 7.8, 8.7, 9.4], "bonds_at_the_saddle": "Si–H 2.04 Å", "log10_prefactor": 13.2}, {"step": "SiHCl* → SiH* + Cl*", "times": "3", "note": "Its lowest proposed path only rose, with no saddle, so the barrier is a lower bound for that path.", "rev-vdW-DF2": [-1.1, 0.15, 11.4, 11.7, 11.9], "r²SCAN+rVV10": [-1.14, 0.19, 11.0, 11.3, 11.6], "optB88-vdW": [-1.07, 0.12, 11.7, 11.9, 12.1], "RPBE": [-0.89, 0.15, 11.4, 11.7, 11.9], "log10_prefactor": 13.0}, {"step": "SiCl* → Cl* + Si*", "times": "15/2", "rev-vdW-DF2": [-1.47, 0.06, 11.9, 12.0, 12.0], "r²SCAN+rVV10": [-1.6, 0.08, 11.6, 11.8, 11.9], "optB88-vdW": [-1.46, 0.03, 12.1, 12.2, 12.2], "RPBE": [-1.27, 0.06, 11.9, 12.0, 12.0], "bonds_at_the_saddle": "Si–Cl 2.59 Å", "log10_prefactor": 12.5}, {"step": "SiHCl2* + Cl* → SiHCl3*", "times": "21", "rev-vdW-DF2": [1.95, 2.0, -8.0, -4.2, -1.5], "r²SCAN+rVV10": [2.05, 2.16, -9.7, -5.6, -2.7], "optB88-vdW": [1.89, 1.91, -7.0, -3.4, -0.9], "RPBE": [1.64, 1.82, -6.0, -2.6, -0.2], "bonds_at_the_saddle": "Cl–Si 2.46 Å", "log10_prefactor": 13.4}, {"step": "SiHCl3* → SiHCl3(g)", "times": "21", "rev-vdW-DF2": [2.62, 2.62, -10.5, -5.7, -2.4], "r²SCAN+rVV10": [2.68, 2.68, -11.1, -6.3, -2.9], "optB88-vdW": [2.58, 2.58, -10.0, -5.3, -2.1], "RPBE": [1.41, 1.41, 2.5, 4.9, 6.6], "log10_prefactor": 17.3}, {"step": "SiH* → Si* + H*", "times": "3", "rev-vdW-DF2": [-0.9, 0.25, 10.6, 11.0, 11.3], "r²SCAN+rVV10": [-0.99, 0.23, 10.7, 11.1, 11.4], "optB88-vdW": [-0.88, 0.27, 10.3, 10.7, 11.1], "RPBE": [-0.83, 0.26, 10.5, 10.9, 11.2], "bonds_at_the_saddle": "Si–H 2.11 Å", "log10_prefactor": 13.2}, {"step": "cyclo[CCCCHCH]* + H* → cyclo[CCCHCHCH]*", "times": "5", "rev-vdW-DF2": [0.99, 2.27, -10.6, -6.4, -3.4], "r²SCAN+rVV10": [1.05, 2.41, -12.0, -7.6, -4.5], "optB88-vdW": [0.93, 2.3, -10.9, -6.6, -3.6], "RPBE": [0.78, 2.22, -10.0, -5.9, -3.0], "bonds_at_the_saddle": "C–H 1.68 Å", "log10_prefactor": 13.6}, {"step": "cyclo[CCCHCHCH]* + H* → cyclo[CCHCHCHCH]*", "times": "5", "rev-vdW-DF2": [1.62, 1.91, -6.7, -3.2, -0.8], "r²SCAN+rVV10": [1.73, 2.04, -8.1, -4.3, -1.7], "optB88-vdW": [1.61, 1.95, -7.1, -3.6, -1.0], "RPBE": [1.49, 1.86, -6.1, -2.7, -0.3], "bonds_at_the_saddle": "C–H 1.44 Å", "log10_prefactor": 13.6}, {"step": "cyclo[CCHCHCHCH]* + H* → (Cp)*", "times": "5", "rev-vdW-DF2": [0.9, 1.66, -4.7, -1.6, 0.6], "r²SCAN+rVV10": [1.01, 1.79, -6.0, -2.7, -0.4], "optB88-vdW": [0.83, 1.65, -4.6, -1.5, 0.7], "RPBE": [0.69, 1.54, -3.4, -0.5, 1.5], "bonds_at_the_saddle": "C–H 1.53 Å", "log10_prefactor": 13.0}, {"step": "(Cp)* + H* → CpH*", "times": "5", "rev-vdW-DF2": [1.38, 1.88, -6.7, -3.3, -0.8], "r²SCAN+rVV10": [1.42, 2.0, -8.0, -4.3, -1.7], "optB88-vdW": [1.42, 1.95, -7.5, -3.9, -1.4], "RPBE": [1.39, 1.88, -6.8, -3.3, -0.9], "bonds_at_the_saddle": "C–H 1.45 Å", "log10_prefactor": 13.3}, {"step": "CpH* → CpH(g)", "times": "5", "rev-vdW-DF2": [2.26, 2.26, -5.9, -1.8, 1.1], "r²SCAN+rVV10": [2.37, 2.37, -7.2, -2.8, 0.2], "optB88-vdW": [2.1, 2.1, -4.2, -0.4, 2.3], "RPBE": [9.9, 11.3, 12.2], "log10_prefactor": 18.1}, {"step": "2 H* → H2*", "times": "11", "rev-vdW-DF2": [2.3, 2.41, -12.1, -7.6, -4.4], "r²SCAN+rVV10": [2.49, 2.59, -14.1, -9.2, -5.8], "optB88-vdW": [2.28, 2.4, -12.1, -7.5, -4.4], "RPBE": [2.16, 2.29, -10.9, -6.5, -3.5], "bonds_at_the_saddle": "H–H 0.84 Å", "log10_prefactor": 13.6}, {"step": "H2* → H2(g)", "times": "11", "rev-vdW-DF2": [0.38, 0.38, 10.9, 11.4, 11.8], "r²SCAN+rVV10": [0.42, 0.42, 10.5, 11.1, 11.5], "optB88-vdW": [0.36, 0.36, 11.2, 11.7, 12.0], "RPBE": [0.17, 0.17, 13.0, 13.1, 13.1], "log10_prefactor": 14.8}]}]}, "competing_reactions": {"fastest_steps_of_each_reactant_and_ligand": {"TiCpCl3*": [{"step": "TiCpCl3* → TiCpCl2* + Cl*", "note": "Its top isn't a converged saddle, but is held where a learned potential's was.", "rev-vdW-DF2": [-2.63, 0.01, 12.1, 12.1, 12.1], "r²SCAN+rVV10": [-2.61, 0.01, 12.1, 12.1, 12.1], "optB88-vdW": [-2.4, 0.01, 12.2, 12.2, 12.2], "RPBE": [-1.79, 0.0, 12.3, 12.3, 12.3], "log10_prefactor": 12.2}, {"step": "TiCpCl3* → Ti(cyclo[CCHCHCHCH])Cl3* + H*", "note": "Its lowest proposed path had no saddle. Any further barrier is the height of a pose on that path over the lowest one.", "rev-vdW-DF2": [-2.32, 6.0, 7.2, 8.0], "r²SCAN+rVV10": [-2.31, 0.76, 6.2, 7.3, 8.1], "optB88-vdW": [-2.06, 6.1, 7.2, 8.1], "RPBE": [-1.33, 0.84, 5.4, 6.7, 7.6], "log10_prefactor": 14.0}, {"step": "TiCpCl3* → TiCl3* + (Cp)*", "rev-vdW-DF2": [-1.88, 1.34, -0.1, 2.3, 4.0], "r²SCAN+rVV10": [-1.84, 1.42, -0.9, 1.6, 3.4], "optB88-vdW": [-1.69, 1.3, 0.3, 2.6, 4.2], "RPBE": [-1.31, 1.49, -1.7, 1.0, 2.9], "bonds_at_the_saddle": "Ti–C 2.25 Å", "log10_prefactor": 14.0}, {"step": "TiCpCl3* → TiCpCl3(g)", "rev-vdW-DF2": [2.57, 2.57, -8.2, -3.6, -0.4], "r²SCAN+rVV10": [2.69, 2.69, -9.5, -4.7, -1.4], "optB88-vdW": [2.6, 2.6, -8.5, -3.9, -0.7], "RPBE": [1.03, 1.03, 8.1, 9.9, 11.0], "log10_prefactor": 19.0}], "SiH2Cl2*": [{"step": "SiH2Cl2* → SiH2Cl* + Cl*", "rev-vdW-DF2": [-1.69, 0.06, 12.3, 12.4, 12.5], "r²SCAN+rVV10": [-1.73, 0.09, 12.0, 12.1, 12.2], "optB88-vdW": [-1.67, 0.05, 12.4, 12.5, 12.6], "RPBE": [-1.35, 0.06, 12.3, 12.4, 12.4], "bonds_at_the_saddle": "Cl–Si 2.74 Å", "log10_prefactor": 12.9}, {"step": "SiH2Cl2* → SiHCl2* + H*", "values": "as above"}, {"step": "SiH2Cl2* → SiH2Cl2(g)", "rev-vdW-DF2": [2.7, 2.7, -10.9, -6.0, -2.6], "r²SCAN+rVV10": [2.83, 2.83, -12.4, -7.3, -3.7], "optB88-vdW": [2.6, 2.6, -9.9, -5.2, -1.9], "RPBE": [1.68, 1.68, -0.1, 2.9, 5.0], "log10_prefactor": 17.7}], "(Cp)*": [{"step": "(Cp)* → cyclo[CCHCHCHCH]* + H*", "rev-vdW-DF2": [-0.9, 0.76, 6.1, 7.3, 8.1], "r²SCAN+rVV10": [-1.01, 0.78, 5.9, 7.1, 8.0], "optB88-vdW": [-0.83, 0.82, 5.4, 6.8, 7.7], "RPBE": [-0.69, 0.85, 5.1, 6.5, 7.4], "bonds_at_the_saddle": "C–H 1.53 Å", "log10_prefactor": 14.0}]}, "the_precursor_alone": {"about": "One dose and purge of the precursor on the clean face at 400 °C, in rev-vdW-DF2's simulation.", "gases_given_off_less_taken_up_per_nm2": {"H2(g)": 4.7, "TiCpCl3(g)": -3.9, "TiCl4(g)": 2.8, "TiCl3(g)": 0.066}, "left_on_each_nm2": {"cyclo[CCCCHCH]*": 3.8, "H*": 2.1, "Ti*": 0.93}, "one_of_its_routes": "TiCpCl3(g) → 3/4 TiCl4(g) + 1/4 Ti* + cyclo[CCCCHCH]* + 3/2 H2(g)", "steps": [{"step": "TiCpCl3(g) → TiCpCl3*", "values": "as above"}, {"step": "TiCpCl3* → TiCpCl2* + Cl*, with no saddle by assumption", "values": "as above"}, {"step": "TiCpCl2* → TiCpCl* + Cl*", "values": "as above"}, {"step": "TiCpCl* → Ti(Cp)* + Cl*", "values": "as above"}, {"step": "Ti(Cp)* → Ti(cyclo[CCHCHCHCH])* + H*", "values": "as above"}, {"step": "Ti(cyclo[CCHCHCHCH])* → Ti* + cyclo[CCHCHCHCH]*", "values": "as above"}, {"step": "cyclo[CCHCHCHCH]* → cyclo[CCCHCHCH]* + H*", "values": "as above"}, {"step": "cyclo[CCCHCHCH]* → cyclo[CCCCHCH]* + H*", "values": "as above"}, {"step": "Ti* + Cl* → TiCl*", "times": "3/4", "rev-vdW-DF2": [0.4, 0.86, 4.0, 5.6, 6.7], "r²SCAN+rVV10": [0.39, 0.9, 3.6, 5.3, 6.5], "optB88-vdW": [0.36, 0.82, 4.5, 6.0, 7.1], "RPBE": [0.2, 0.74, 5.3, 6.7, 7.6], "bonds_at_the_saddle": "Ti–Cl 2.94 Å", "log10_prefactor": 13.2}, {"step": "TiCl* + Cl* → TiCl2*", "times": "3/4", "rev-vdW-DF2": [0.51, 0.85, 4.0, 5.6, 6.7], "r²SCAN+rVV10": [0.51, 0.89, 3.6, 5.3, 6.4], "optB88-vdW": [0.47, 0.8, 4.6, 6.1, 7.1], "RPBE": [0.37, 0.74, 5.2, 6.6, 7.5], "bonds_at_the_saddle": "Ti–Cl 2.83 Å", "log10_prefactor": 13.1}, {"step": "TiCl2* + Cl* → TiCl3*", "times": "3/4", "rev-vdW-DF2": [0.57, 0.94, 3.1, 4.8, 6.0], "r²SCAN+rVV10": [0.56, 0.98, 2.7, 4.5, 5.8], "optB88-vdW": [0.53, 0.9, 3.5, 5.2, 6.4], "RPBE": [0.45, 0.88, 3.7, 5.4, 6.5], "bonds_at_the_saddle": "Ti–Cl 2.91 Å", "log10_prefactor": 13.1}, {"step": "TiCl3* + Cl* → TiCl4*, with no saddle by assumption", "times": "3/4", "note": "Many starts of TiCl4* fell apart as they relaxed on the learned potential PET-MAD, so the simulation lets it split and rejoin with no saddle, beside any path that has one. DFT didn't test that.", "reaction_energy_eV": {"rev-vdW-DF2": 2.29, "r²SCAN+rVV10": 2.37, "optB88-vdW": 2.17, "RPBE": 1.97}}, {"step": "TiCl4* → TiCl4(g)", "times": "3/4", "rev-vdW-DF2": [2.75, 2.75, -11.5, -6.6, -3.2], "r²SCAN+rVV10": [2.92, 2.92, -13.4, -8.1, -4.5], "optB88-vdW": [2.77, 2.77, -11.8, -6.8, -3.4], "RPBE": [1.37, 1.37, 3.1, 5.5, 7.1], "log10_prefactor": 17.6}, {"step": "2 H* → H2*", "times": "3/2", "values": "as above"}, {"step": "H2* → H2(g)", "times": "3/2", "values": "as above"}]}, "by_thermodynamics": {"about": "Each reactant's most favourable overall reaction by itself or with the film, whatever its rate, among the calculated solids and this network's gases, by rev-vdW-DF2's free energy at 300 °C.", "TiCpCl3": {"reaction": "32/5 Ti5Si3(s) + TiCpCl3(g) → 24/5 Ti5Si4(s) + 3/2 TiCl2(s) + 5/2 TiH2(s) + 5 TiC(s)", "electronic energy, and free energy at 200, 300 and 400 °C with each gas at 1 bar, in eV": {"rev-vdW-DF2": [-9.52, -8.27, -7.92, -7.57], "r²SCAN+rVV10": [-9.93, -8.68, -8.33, -7.98], "optB88-vdW": [-10.07, -8.82, -8.47, -8.12], "RPBE": [-4.8, -3.56, -3.21, -2.85]}, "agreement": "The functionals agree on the sign at 300 °C, where they differ by up to 5.26 eV, or 75% of its mean size."}, "SiH2Cl2": {"reaction": "13/5 Ti5Si3(s) + SiH2Cl2(g) → 11/5 Ti5Si4(s) + TiCl2(s) + TiH2(s)", "electronic energy, and free energy at 200, 300 and 400 °C with each gas at 1 bar, in eV": {"rev-vdW-DF2": [-3.36, -2.16, -1.93, -1.69], "r²SCAN+rVV10": [-3.45, -2.25, -2.01, -1.78], "optB88-vdW": [-3.49, -2.29, -2.06, -1.82], "RPBE": [-1.67, -0.47, -0.24, 0.0]}, "agreement": "The functionals agree on the sign at 300 °C, where they differ by up to 1.82 eV, or 117% of its mean size."}}, "decomposition_in_the_gas": {"method": "Single points in Gaussian bases in our DFT code, on PBE0-D3(BJ) structures, for the single steps that a search with the learned potential OrbMol-v2 found likeliest. Saddles have transition-state theory's rates, and bonds that break without one a ceiling, from rejoining at every collision. The rates are for 10 Pa of the vapour in 100 Pa of N2, and are forward ones alone, so less is lost where the products rejoin. Surfaces, chains and routes of several steps aren't counted, and can be far faster. Against 5 measured rates of silanes' and aluminium alkyls' eliminations at high pressure, the rates were off by a mean factor of 18.1 in ωB97M-V, 19.8 in PBE0-D3(BJ) and 86.0 in r²SCAN-D4. As free-energy barriers, in ωB97M-V, 8 differences between them of over 0.2 eV (0.68 on average) were 29% off, and 100% had the right sign. So ωB97M-V missed our pass mark (tenfold, with differences under 50% off and 85% right in sign). No transition metal's rate was checked, nor the slowing at low pressure. These rates aren't in the simulation.", "TiCpCl3": {"fastest_at_400_°C": "TiCpCl3 → TiCl3 + Cp", "doubts": ["Some of these results are doubtful; see the notes after them."], "log10 of a ceiling on the calculated channels' forward rate per second at 200, 300 and 400 °C": {"ωB97M-V": [-12.3, -6.8, -3.0], "PBE0-D3(BJ)": [-13.6, -7.9, -3.9], "r²SCAN-D4": [-15.0, -9.1, -4.9], "ωB97M(2)": [-17.0, -10.7, -6.3], "CCSD(T)": [-16.8, -10.5, -6.1]}, "notes_on_the_results": {"doubts": ["ωB97M-V's energy of TiCpCl3 → TiCl3 + Cp is 40 kJ/mol below CCSD(T)'s 346 (both electronic), so the main value is unsure."]}}, "SiH2Cl2": {"fastest_at_400_°C": "SiH2Cl2 → SiHCl + HCl", "log10 of the calculated channels' forward rate per second at 200, 300 and 400 °C": {"ωB97M-V": [-18.9, -13.3, -9.4], "PBE0-D3(BJ)": [-17.4, -12.1, -8.4], "r²SCAN-D4": [-18.2, -12.7, -8.9], "ωB97M(2)": [-19.7, -14.0, -10.0], "CCSD(T)": [-19.3, -13.6, -9.7]}}}}, "simulated_growth": {"about": "Simulated every 25 °C. Growth is the metal's atoms a nm² in the last cycle, and counts from 0.15. It's unlimited, as in chemical vapour deposition, if it's over 30 or if a dose of the precursor by itself still deposits over a quarter as much after 200 to 1,900 s of it, on the shared steps, which lack any traps or routes that this cycle's add. That deposit may then still be changing, by tenfold or more. What one reactant deposits otherwise is named at about that share, and etching is a net loss of the metal. Such rates assume an endless supply of gas. Self-limited growth needn't be saturated, since the cycle may clear the residues that stop a reactant by itself. A window is where growth is self-limited, the metal's share of the deposit is within 9 at.% of the film's, the precursor doesn't go on depositing with its residues, and no foreign solid is named. One is named only if it's favoured at the end of every dose (in unlimited growth, of the precursor's), among the elements and the incomplete set of compounds, nearly all binary, that were calculated. The face also has to hold over one atom a nm² of each of its foreign elements, even if only in whole ligands, so a solid may be favoured within a window too. Of several, the one that gains most for each of its atoms is named, though another may be more stable. Where the cycles swing, and no solid passes that test in all of them, one that passes it in over half of them is named. All four functionals put every checked deposition from a halide, a carbonyl or RuO4 too far uphill, by about half of its enthalpy's mean size, so a lack of growth, or etching, may be false even where they agree.", "doubt": "The precursor's carbon has no sink in the model's main runs, so any that stays shuts the face, and limits the growth by assumption. A lack of deposition by the precursor alone, or a window's upper end, is therefore no sign that it's stable. In the other limit, if its carbon can also become graphite with no barrier, which may be too easy, the precursor alone still stops up to 650 °C in rev-vdW-DF2. Other residues, or fragments that don't reach bare C, can still shut the face, so that is no sign of stability either. In rev-vdW-DF2 at 250 to 400 °C a dose converts or removes nearly all of the main solid in the one layer within reach, so with a deeper reach it might go on.", "rev-vdW-DF2": {"outcomes": {"50 to 125 °C": "no growth of Ti5Si3, with solid TiCl3 favoured", "150 to 175 °C": "etching, with solid TiCl3 favoured", "200 to 225 °C": "etching", "250 °C": "etching; a dose converts or removes nearly all of the main solid within reach, so the amounts may depend on that assumed depth", "275 °C": "etching, with solid TiC favoured; a dose converts or removes nearly all of the main solid within reach, so the amounts may depend on that assumed depth", "300 to 350 °C": "etching; a dose converts or removes nearly all of the main solid within reach, so the amounts may depend on that assumed depth", "375 to 625 °C": "etching, with solid C favoured; a dose converts or removes nearly all of the main solid within reach, so the amounts may depend on that assumed depth", "650 °C": "etching, with solid SiC favoured; a dose converts or removes nearly all of the main solid within reach, so the amounts may depend on that assumed depth"}, "°C": [100, 200, 250, 300, 350, 400], "Ti in a cycle": [0, -0.71, -4.7, -9.4, -9.4, -9.4], "Si in a cycle": [0, -0.11, -0.43, -2.8, -5.6, -5.6, -5.6], "Ti from the precursor alone, with no sink for its carbon": [0, 0, 0, 0, 0, 0, 0], "Ti from the precursor alone, if its residues can form solids, and its carbon graphite, with no barrier": [0, 0, 0, 0, 0, 0, 0.017], "C left in broken ligands by its first dose": [7.5, 7.2, 7.1, 6.8, 6.6, 11, 19], "at_125_°C_where_the_cycles_give_no_growth": {"left_on_each_nm2": {"H*": 6.0, "Cl*": 3.3, "SiH3Cl*": 3.2, "SiH2Cl*": 1.9}}}, "r²SCAN+rVV10": {"°C": [100, 200, 250, 300, 350, 400], "Ti in a cycle": [0, 0, -0.0082], "Si in a cycle": [0, 0, 0], "Ti from the precursor alone, with no sink for its carbon": [0, 0, 0, 0, 0, 0, 0], "Ti from the precursor alone, if its residues can form solids, and its carbon graphite, with no barrier": [0, 0, 0, 0, 0, 0, 0], "still_changing_in_the_last_cycle": "250, 300 to 325, 375 to 425 and 475 to 525 °C", "C left in broken ligands by its first dose": [7.5, 7.0, 7.1, 7.2, 6.2, 6.4, 11], "at_400_°C_where_the_cycles_give_no_growth": {"left_on_each_nm2": {"cyclo[CCCCHCH]*": 3.5, "SiCl2*": 3.2, "H*": 2.2, "Si*": 1.1}}}, "optB88-vdW": {"outcomes": {"50 to 150 °C": "no growth of Ti5Si3, with solid TiCl3 favoured", "175 °C": "etching, with solid TiCl3 favoured", "200 to 225 °C": "etching", "250 to 275 °C": "etching; a dose converts or removes nearly all of the main solid within reach, so the amounts may depend on that assumed depth", "300 °C": "etching, with solid TiC favoured", "325 °C": "etching, with solid TiC favoured; a dose converts or removes nearly all of the main solid within reach, so the amounts may depend on that assumed depth", "350 to 650 °C": "etching, with solid C favoured; a dose converts or removes nearly all of the main solid within reach, so the amounts may depend on that assumed depth"}, "°C": [100, 200, 250, 300, 350, 400], "Ti in a cycle": [0, -0.082, -0.69, -7.6, -0.66, -9.4, -9.4], "Si in a cycle": [0, -0.05, -0.42, -4.5, -0.39, -5.6, -5.6], "Ti from the precursor alone, with no sink for its carbon": [0, 0, 0, 0, 0, 0, 0], "Ti from the precursor alone, if its residues can form solids, and its carbon graphite, with no barrier": [0, 0, 0, 0, 0, 0, 0], "still_changing_in_the_last_cycle": "300 to 325 °C", "C left in broken ligands by its first dose": [7.5, 7.1, 7.2, 7.0, 6.6, 8.5, 20], "at_150_°C_where_the_cycles_give_no_growth": {"left_on_each_nm2": {"H*": 5.1, "SiH2Cl*": 2.9, "cyclo[CCCHCHCH]*": 2.5, "SiHCl2*": 1.4}}}, "RPBE": {"outcomes": {"50 to 100 °C": "no growth of Ti5Si3, with solid TiCl3 favoured", "125 to 150 °C": "etching", "175 to 650 °C": "etching; a dose converts or removes nearly all of the main solid within reach, so the amounts may depend on that assumed depth"}, "°C": [100, 200, 250, 300, 350, 400], "Ti in a cycle": [0, -2.6, -9.4, -9.4, -9.4, -9.4, -9.4], "Si in a cycle": [0, -1.6, -5.6, -5.6, -5.6, -5.6, -5.6], "Ti from the precursor alone, with no sink for its carbon": [0, 0, 0, 0, 0, 0, 0], "Ti from the precursor alone, if its residues can form solids, and its carbon graphite, with no barrier": [0, 0, 0, 0, 0, 0, 0], "C left in broken ligands by its first dose": [5.3, 5.4, 5.5, 6.2, 8.5, 11, 11], "at_100_°C_where_the_cycles_give_no_growth": {"left_on_each_nm2": {"H*": 4.2, "SiCl3*": 3.1, "Cl*": 3.0, "cyclo[CCCHCHCH]*": 1.1}}}, "rev-vdW-DF2, if every adsorbate crowds every other": {"50 to 200 °C": "no growth of Ti5Si3, with solid TiCl3 favoured", "225 °C": "etching, with solid TiCl3 favoured", "250 °C": "etching, with solid TiC favoured", "275 °C": "etching, with solid TiC favoured; a dose converts or removes nearly all of the main solid within reach, so the amounts may depend on that assumed depth", "300 °C": "etching, with solid Ti7Cl16 favoured; a dose converts or removes nearly all of the main solid within reach, so the amounts may depend on that assumed depth", "325 °C": "no growth of Ti5Si3, with solid Ti7Cl16 favoured", "350 °C": "etching, with solid C favoured; a dose converts or removes nearly all of the main solid within reach, so the amounts may depend on that assumed depth", "375 °C": "etching; a dose converts or removes nearly all of the main solid within reach, so the amounts may depend on that assumed depth", "400 to 425 °C": "etching, with solid C favoured; a dose converts or removes nearly all of the main solid within reach, so the amounts may depend on that assumed depth", "450 °C": "etching, with solid TiC favoured; a dose converts or removes nearly all of the main solid within reach, so the amounts may depend on that assumed depth", "475 to 650 °C": "etching, with solid C favoured; a dose converts or removes nearly all of the main solid within reach, so the amounts may depend on that assumed depth"}, "rev-vdW-DF2, if a metal atom can join or leave the film with one halogen, as at a kink": {"50 to 125 °C": "no growth of Ti5Si3, with solid TiCl3 favoured", "150 °C": "etching, with solid TiCl3 favoured", "175 °C": "etching", "200 to 350 °C": "etching; a dose converts or removes nearly all of the main solid within reach, so the amounts may depend on that assumed depth", "375 to 625 °C": "etching, with solid C favoured; a dose converts or removes nearly all of the main solid within reach, so the amounts may depend on that assumed depth", "650 °C": "etching, with solid SiC favoured; a dose converts or removes nearly all of the main solid within reach, so the amounts may depend on that assumed depth"}}, "one_simulated_cycle": {"about": "Cycle 100 of rev-vdW-DF2's simulation at 400 °C, on each nm². Only the largest amounts are given.", "doses": [{"dose": "TiCpCl3", "gases_given_off_less_taken_up": {"TiCl4(g)": 0.47, "H2(g)": 0.0068}, "left_after_its_purge": {"SiCl2*": 2.5, "H*": 2.1, "C*": 2.0, "CHCHC*": 0.86, "cyclo[CCCCHCH]*": 0.16, "SiCl3*": 0.13}, "change_in_solids": {"Ti5Si3(s)": -1.9, "Ti5Si4(s)": 1.7, "TiSi(s)": 0.23}}, {"dose": "SiH2Cl2", "gases_given_off_less_taken_up": {"SiH2Cl2(g)": -92000, "SiH3Cl(g)": 45000, "SiHCl3(g)": 45000, "SiCl2(g)": 3000, "H2(g)": 3000, "SiH4(g)": 22, "TiCl4(g)": 8.9}, "left_after_its_purge": {"SiCl2*": 3.3, "H*": 2.1, "C*": 2.0, "CHCHC*": 0.86, "Si*": 0.64, "SiCl3*": 0.2}, "change_in_solids": {"Ti5Si4(s)": -1.7, "TiSi(s)": -0.23, "Ti5Si3(s)": -0.021}}]}, "simulated_window_up_to_400_°C": {"rev-vdW-DF2": "none", "r²SCAN+rVV10": "none", "optB88-vdW": "none", "RPBE": "none", "agreement": "No functional has one.", "rev-vdW-DF2, if every adsorbate crowds every other": "none", "rev-vdW-DF2, if a metal atom can join or leave the film with one halogen, as at a kink": "none"}}